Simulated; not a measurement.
{"formula": "Ba10CuRu4O20", "space_group": "I4/m", "property": "band gap", "method": {"name": "HSE06, without phonons or spin–orbit coupling", "program": "dft", "known_error": "In our tests on 44 magnetic insulators of 3d metals, HSE06 missed the measured gap, mostly an edge of absorption, by 0.7 eV on average, and was usually too wide."}, "notes": ["Whether the gap is direct is left open, since the calculated cell is nearly 5 copies of a smaller one, whose bands it folds together.", "The remaining notes are on the crystal's structure and ground state.", "r²SCAN binds monovalent Cu in oxides too weakly against divalent Cu and the metal, by about 0.1 eV for each Cu atom in our test against measurement. So it makes Cu₂O unstable against CuO and Cu, though the real one is stable.", "Without a U, r²SCAN can turn an insulating oxide or halide with moments into a metal.", "r²SCAN can give a metal moments that are too large, or that the real one lacks, and can choose the wrong order."], "caution": "Some of these results are doubtful; see the notes after them.", "structure": {"cell": {"a": 9.083, "c": 13.157}, "sites": [["Ba", "4e", 0, 0, 0.3545], ["Ba", "16i", 0.0975, 0.2939, 0.1425], ["Cu", "2a", 0, 0, 0], ["Ru", "8h", 0.2, 0.598, 0], ["O", "4c", 0, 0.5, 0], ["O", "4e", 0, 0, 0.151], ["O", "8h", 0.1053, 0.7864, 0], ["O", "8h", 0.3031, 0.395, 0], ["O", "16i", 0.0952, 0.2983, 0.3484]], "relaxed_in": "r²SCAN", "starting_structure": "a guess, made by putting other elements into another crystal's structure, and relaxing or resizing it with learned potentials"}, "values": {"band_gap_eV": 0.15, "gap_type": null, "least_direct_gap_eV": null}, "ground_state": {"method": "r²SCAN", "program": "dft", "energy_above_hull_meV_per_atom": 3, "band_gap_eV": 0.0, "magnetic_order": "ferromagnetic", "kind_of_order_is_decided_in_this_method": false}, "notes_on_the_results": {"notes": ["HSE06 can hold up moments and open a false gap in a compound of a 4d or 5d metal that is really a metal, as many ruthenates and molybdates are.", "The remaining notes are on the crystal's structure and ground state.", "The magnetic order is undecided, since the lowest states are too close to rank with confidence.", "A distortion to a lower symmetry shifts atoms by up to 0.02 Å, which is averaged out in the structure that is given.", "The ground state leaves out spin–orbit coupling, which is strong on Ru, and can change or remove the moments, and with them the order and any gap."]}, "run_times": {"this_property": ["HSE06 single point with band energies, 3 runs (35 atoms, 3×3×3 k-mesh, spin-polarised): from 7.6 min (bands at 10 k-points) to 10 min (bands at 7 k-points) on 32 vCPUs (Intel Xeon), summing to 28 min.", "PBEsol+U single point, 5 runs (35 atoms, 8 k-points, spin-polarised): 2.5 to 3.0 min each on 4 vCPUs (Intel Xeon), summing to 13 min.", "PBEsol+U single point (35 atoms, 8 k-points, spin-polarised): 2.6 min on 16 vCPUs (Intel Xeon).", "PBEsol+U search for the lowest filling of the orbitals (35 atoms, 8 k-points, spin-polarised, light settings): 5.6 min on 16 vCPUs (AMD EPYC).", "PBEsol+U single point (35 atoms, 8 k-points, spin-polarised): 29 s on 4 vCPUs (Intel Xeon).", "Together these used 18 vCPU-hours."]}}